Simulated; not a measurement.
{"formula": "Ti2MoAl2", "space_group": "C2/m", "property": "electric field gradients and quadrupole couplings", "method": {"name": "r²SCAN", "program": "dft", "known_error": "In our tests on 74 crystals, 83 quadrupole couplings of various elements lay typically 10% from the measured ones, and within 25% four times in five, though small ones can be far off."}, "notes": ["The gradients are for atoms at rest. Vzz is the tensor's principal value of largest size. A coupling is the size of eQVzz/h, for the isotope's tabulated quadrupole moment Q (Stone, IAEA, INDC(NDS)-0833, 2021)."], "caution": "Some of these results are doubtful; see the notes after them.", "values": {"sites": {"Ti": {"Vzz_1e21_V_per_m2": -2.41, "asymmetry": 0.95, "isotope": "49Ti", "quadrupole_coupling_size_MHz": 14.4, "highest_NQR_line_MHz": 2.78}, "Mo": {"Vzz_1e21_V_per_m2": -7.76, "asymmetry": 0.61, "isotope": "95Mo", "quadrupole_coupling_size_MHz": 4.13, "highest_NQR_line_MHz": 1.16}, "Al": {"Vzz_1e21_V_per_m2": -1.85, "asymmetry": 0.72, "Vzz_axis": "towards a neighbouring Mo", "isotope": "27Al", "quadrupole_coupling_size_MHz": 6.54, "highest_NQR_line_MHz": 1.81}}}, "structure": {"cell": {"a": 12.92, "b": 4.425, "c": 2.835, "beta": 101.48}, "sites": [["Ti", "4i", 0.3973, 0, 0.1536], ["Mo", "2a", 0, 0, 0], ["Al", "4i", 0.1937, 0, 0.4929]], "relaxed_in": "r²SCAN", "starting_structure": "a calculated one from the Alexandria database"}, "ground_state": {"method": "r²SCAN", "program": "dft", "energy_above_hull_meV_per_atom": 85, "magnetic_order": "none"}, "notes_on_the_results": {"notes": ["By Löwdin's projections, Al's p orbital along the axis of Vzz holds 0.91 electrons, and the two across it 0.78 each on average. These counts move charge from anions to cations, so they compare only between sites with like neighbours, and to about 0.03 electron. In our tests an imbalance of under 0.2 electron followed the gradient poorly.", "At Ti and Mo, a coarser mesh of k-points may change the gradient by up to a quarter, or by 0.04 × 10²¹ V/m² where it is small.", "Where the asymmetry is near 1, Vzz's sign and axis say little."]}, "run_times": {"this_property": ["r²SCAN single point with electric field gradients, 2 runs (5 atoms): 8 s (2,304 k-points) and 16 s (5,145 k-points) on 16 vCPUs (AMD EPYC).", "r²SCAN single point (5 atoms, 1,152 k-points): 18 s on 4 vCPUs (AMD EPYC).", "Together these used 7.6 vCPU-minutes."]}}